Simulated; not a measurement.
{"formula": "C15H15Br2Cu2N3O3", "space_group": "P-1", "property": "electric field gradients and quadrupole couplings", "method": {"name": "r²SCAN+rVV10", "program": "dft", "known_error": "In our tests on 74 crystals, 83 quadrupole couplings of various elements lay typically 10% from the measured ones, and within 25% four times in five, though small ones can be far off."}, "notes": ["The gradients are for atoms at rest. Vzz is the tensor's principal value of largest size. A coupling is the size of eQVzz/h, for the isotope's tabulated quadrupole moment Q (Stone, IAEA, INDC(NDS)-0833, 2021). A site's number counts its element's sites in the structure's order.", "Our tests had no ²H, and no ¹⁴N in a molecule. Where water or a CH₃, NH₃ or NH₄ group turns, a measured coupling is an average, and can be far smaller.", "The remaining notes are on the crystal's structure and ground state.", "r²SCAN binds monovalent Cu in halides too weakly against divalent Cu and the metal, by 0.3 to 0.5 eV for each Cu atom in our tests against measurement. So it makes the real CuCl, CuBr and CuI unstable, and halides with less Cu too stable.", "r²SCAN+rVV10 puts Cu's and Ag's filled d levels too high, so such a compound's gap is typically 0.6 to 1.1 eV too narrow, and can close."], "caution": "Some of these results are doubtful; see the notes after them.", "structure": {"cell": {"a": 6.852, "b": 11.087, "c": 11.177, "alpha": 86.79, "beta": 78.51, "gamma": 78.49}, "sites": [["N", "2i", 0.1152, 0.4148, 0.234], ["N", "2i", 0.306, 0.8633, 0.863], ["N", "2i", 0.3907, 0.7865, 0.1754], ["H", "2i", 0.0182, 0.3443, 0.6007], ["H", "2i", 0.1328, 0.4388, 0.415], ["H", "2i", 0.0767, 0.9551, 0.6506], ["H", "2i", 0.0976, 0.8512, 0.2736], ["H", "2i", 0.115, 0.7158, 0.0282], ["H", "2i", 0.1011, 0.5937, 0.6036], ["H", "2i", 0.1435, 0.0392, 0.8307], ["H", "2i", 0.1938, 0.7745, 0.4652], ["H", "2i", 0.2272, 0.3816, 0.6517], ["H", "2i", 0.269, 0.9508, 0.2774], ["H", "2i", 0.3331, 0.3246, 0.015], ["H", "2i", 0.3422, 0.9335, 0.5872], ["H", "2i", 0.4062, 0.0141, 0.765], ["H", "2i", 0.4364, 0.8186, 0.4225], ["H", "2i", 0.47, 0.553, 0.6969], ["Cu", "2i", 0.2026, 0.2389, 0.225], ["Cu", "2i", 0.3954, 0.8577, 0.0158], ["C", "2i", -0.0175, 0.5419, 0.642], ["C", "2i", 0.0629, 0.4045, 0.6595], ["C", "2i", 0.1182, 0.5112, 0.164], ["C", "2i", 0.2008, 0.6347, 0.9794], ["C", "2i", 0.2136, 0.5187, 0.0359], ["C", "2i", 0.2292, 0.9221, 0.668], ["C", "2i", 0.2538, 0.8548, 0.2798], ["C", "2i", 0.2712, 0.9726, 0.7833], ["C", "2i", 0.2847, 0.7707, 0.8059], ["C", "2i", 0.295, 0.6462, 0.8582], ["C", "2i", 0.3181, 0.7838, 0.3899], ["C", "2i", 0.3219, 0.4148, 0.9709], ["C", "2i", 0.3972, 0.5429, 0.7913], ["C", "2i", 0.4139, 0.4266, 0.8489], ["C", "2i", 0.4626, 0.6798, 0.2184], ["O", "2i", 0.0294, 0.6205, 0.2154], ["O", "2i", 0.246, 0.7894, 0.6937], ["O", "2i", 0.41, 0.6619, 0.3402], ["Br", "2i", 0.242, 0.1551, 0.4233], ["Br", "2i", 0.2311, 0.101, 0.0662]], "relaxed_in": "r²SCAN+rVV10", "starting_structure": "a measured one from the Crystallography Open Database"}, "values": {"sites": {"N1": {"Vzz_1e21_V_per_m2": 4.5, "asymmetry": 0.78, "isotope": "14N", "quadrupole_coupling_size_MHz": 2.22, "highest_NQR_line_MHz": 2.1}, "N2": {"Vzz_1e21_V_per_m2": 4.22, "asymmetry": 0.74, "isotope": "14N", "quadrupole_coupling_size_MHz": 2.09, "highest_NQR_line_MHz": 1.95}, "N3": {"Vzz_1e21_V_per_m2": 4.13, "asymmetry": 0.86, "isotope": "14N", "quadrupole_coupling_size_MHz": 2.04, "highest_NQR_line_MHz": 1.97}, "H1": {"Vzz_1e21_V_per_m2": 2.7, "asymmetry": 0.09, "isotope": "2H", "quadrupole_coupling_size_MHz": 0.187, "highest_NQR_line_MHz": 0.144}, "H2": {"Vzz_1e21_V_per_m2": 2.71, "asymmetry": 0.06, "isotope": "2H", "quadrupole_coupling_size_MHz": 0.187, "highest_NQR_line_MHz": 0.143}, "H3": {"Vzz_1e21_V_per_m2": 2.7, "asymmetry": 0.07, "isotope": "2H", "quadrupole_coupling_size_MHz": 0.187, "highest_NQR_line_MHz": 0.143}, "H4": {"Vzz_1e21_V_per_m2": 2.68, "asymmetry": 0.04, "isotope": "2H", "quadrupole_coupling_size_MHz": 0.185, "highest_NQR_line_MHz": 0.141}, "H5": {"Vzz_1e21_V_per_m2": 2.81, "asymmetry": 0.06, "isotope": "2H", "quadrupole_coupling_size_MHz": 0.194, "highest_NQR_line_MHz": 0.149}, "H6": {"Vzz_1e21_V_per_m2": 2.71, "asymmetry": 0.04, "isotope": "2H", "quadrupole_coupling_size_MHz": 0.187, "highest_NQR_line_MHz": 0.142}, "H7": {"Vzz_1e21_V_per_m2": 2.7, "asymmetry": 0.05, "isotope": "2H", "quadrupole_coupling_size_MHz": 0.187, "highest_NQR_line_MHz": 0.142}, "H8": {"Vzz_1e21_V_per_m2": 2.66, "asymmetry": 0.08, "isotope": "2H", "quadrupole_coupling_size_MHz": 0.184, "highest_NQR_line_MHz": 0.141}, "H9": {"Vzz_1e21_V_per_m2": 2.67, "asymmetry": 0.08, "isotope": "2H", "quadrupole_coupling_size_MHz": 0.185, "highest_NQR_line_MHz": 0.142}, "H10": {"Vzz_1e21_V_per_m2": 2.65, "asymmetry": 0.04, "isotope": "2H", "quadrupole_coupling_size_MHz": 0.183, "highest_NQR_line_MHz": 0.139}, "H11": {"Vzz_1e21_V_per_m2": 2.72, "asymmetry": 0.07, "isotope": "2H", "quadrupole_coupling_size_MHz": 0.188, "highest_NQR_line_MHz": 0.144}, "H12": {"Vzz_1e21_V_per_m2": 2.71, "asymmetry": 0.08, "isotope": "2H", "quadrupole_coupling_size_MHz": 0.187, "highest_NQR_line_MHz": 0.144}, "H13": {"Vzz_1e21_V_per_m2": 2.74, "asymmetry": 0.05, "isotope": "2H", "quadrupole_coupling_size_MHz": 0.189, "highest_NQR_line_MHz": 0.144}, "H14": {"Vzz_1e21_V_per_m2": 2.59, "asymmetry": 0.08, "isotope": "2H", "quadrupole_coupling_size_MHz": 0.179, "highest_NQR_line_MHz": 0.138}, "H15": {"Vzz_1e21_V_per_m2": 2.86, "asymmetry": 0.05, "isotope": "2H", "quadrupole_coupling_size_MHz": 0.198, "highest_NQR_line_MHz": 0.151}, "Cu1": {"Vzz_1e21_V_per_m2": 12.7, "asymmetry": 0.2, "Vzz_axis": "at 86° to its shortest bond (to N)", "isotope": "63Cu", "quadrupole_coupling_size_MHz": 67.6, "highest_NQR_line_MHz": 34.0}, "Cu2": {"Vzz_1e21_V_per_m2": -9.03, "asymmetry": 0.33, "Vzz_axis": "at 14° to its shortest bond (to N)", "isotope": "63Cu", "quadrupole_coupling_size_MHz": 48.0, "highest_NQR_line_MHz": 24.5}, "C1": {"Vzz_1e21_V_per_m2": 2.78, "asymmetry": 0.26}, "C2": {"Vzz_1e21_V_per_m2": 4.91, "asymmetry": 0.2}, "C3": {"Vzz_1e21_V_per_m2": -3.14, "asymmetry": 0.19}, "C4": {"Vzz_1e21_V_per_m2": 3.62, "asymmetry": 0.17}, "C5": {"Vzz_1e21_V_per_m2": 1.91, "asymmetry": 0.86}, "C6": {"Vzz_1e21_V_per_m2": 5.42, "asymmetry": 0.25}, "C7": {"Vzz_1e21_V_per_m2": 3.14, "asymmetry": 0.39}, "C8": {"Vzz_1e21_V_per_m2": 2.93, "asymmetry": 0.36}, "C9": {"Vzz_1e21_V_per_m2": -3.05, "asymmetry": 0.39}, "C10": {"Vzz_1e21_V_per_m2": 2.15, "asymmetry": 0.69}, "C11": {"Vzz_1e21_V_per_m2": 5.19, "asymmetry": 0.15}, "C12": {"Vzz_1e21_V_per_m2": 3.46, "asymmetry": 0.21}, "C13": {"Vzz_1e21_V_per_m2": 3.06, "asymmetry": 0.11}, "C14": {"Vzz_1e21_V_per_m2": 1.91, "asymmetry": 0.78}, "C15": {"Vzz_1e21_V_per_m2": -2.98, "asymmetry": 0.25}, "O1": {"Vzz_1e21_V_per_m2": 16.1, "asymmetry": 0.68, "isotope": "17O", "quadrupole_coupling_size_MHz": 9.97, "highest_NQR_line_MHz": 2.78}, "O2": {"Vzz_1e21_V_per_m2": 15.3, "asymmetry": 0.67, "isotope": "17O", "quadrupole_coupling_size_MHz": 9.48, "highest_NQR_line_MHz": 2.65}, "O3": {"Vzz_1e21_V_per_m2": 15.7, "asymmetry": 0.76, "isotope": "17O", "quadrupole_coupling_size_MHz": 9.71, "highest_NQR_line_MHz": 2.68}, "Br1": {"Vzz_1e21_V_per_m2": 16.5, "asymmetry": 0.2, "isotope": "79Br", "quadrupole_coupling_size_MHz": 123, "highest_NQR_line_MHz": 61.9}, "Br2": {"Vzz_1e21_V_per_m2": 15.5, "asymmetry": 0.87, "isotope": "79Br", "quadrupole_coupling_size_MHz": 116, "highest_NQR_line_MHz": 64.7}}}, "ground_state": {"method": "r²SCAN+rVV10", "program": "dft", "energy_above_hull_meV_per_atom": 257, "magnetic_order": "none"}, "notes_on_the_results": {"notes": ["By Löwdin's projections, Cu1's d orbitals hold 9.81 electrons, and dxy + dx²−y² − (dxz + dyz)/2 − dz² is 0.00, with z along the axis of Vzz; Cu2's d orbitals hold 9.73 electrons, and dxy + dx²−y² − (dxz + dyz)/2 − dz² is +0.17, with z along the axis of Vzz. These counts move charge from anions to cations, so they compare only between sites with like neighbours, and to about 0.03 electron. A positive imbalance makes Vzz more positive, but uneven p orbitals, which aren't counted, often outweigh it.", "Where the asymmetry is near 1, Vzz's sign and axis say little.", "The remaining notes are on the crystal's structure and ground state.", "Its volume ends 6% smaller than in the measured structure from which it began. The calculation leaves out thermal and zero-point expansion."]}, "run_times": {"this_property": ["r²SCAN+rVV10 single point with electric field gradients (80 atoms, 60 k-points): 62 s on 16 vCPUs (AMD EPYC).", "r²SCAN+rVV10 single point (80 atoms, 60 k-points): 1.7 min on 16 vCPUs (AMD EPYC).", "Together these used 43 vCPU-minutes."]}}